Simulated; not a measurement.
{"formula": "Mn3Ga2Al2", "space_group": "C2/m", "property": "altermagnetism and spin splitting", "method": {"name": "r²SCAN", "program": "dft", "known_error": "Its classing of a given order agreed with a second analysis for all 137 antiferromagnets in our tests, so it is as sure as the calculated order and structure."}, "notes": ["These values belong to the calculated collinear order, which may well not be the real one, and another order would have others.", "The remaining notes are on the crystal's structure and ground state.", "r²SCAN can give a metal moments that are too large, or that the real one lacks, and can choose the wrong order.", "r²SCAN's large moments on Mn made several metals' volumes over 5% too large in our tests."], "structure": {"cell": {"a": 8.371, "b": 3.798, "c": 6.344, "beta": 101.2}, "sites": [["Mn", "2a", 0, 0, 0], ["Mn", "4i", 0.4227, 0, 0.2854], ["Ga", "4i", 0.2897, 0, 0.8614], ["Al", "4i", 0.1366, 0, 0.4236]], "relaxed_in": "r²SCAN", "starting_structure": "a calculated one from the Alexandria database"}, "values": {"is_altermagnet": false, "largest_spin_moment_within_a_sphere_μB": 3.25}, "ground_state": {"method": "r²SCAN", "program": "dft", "energy_above_hull_meV_per_atom": 37, "magnetic_order": "antiferromagnetic"}, "notes_on_the_results": {"notes": ["In the calculated order, spins are parallel out to 2.79 Å, and opposed in all of the Mn1–Mn2 pairs at 3.65 Å and in none of the Mn1–Mn1 pairs at 3.80 Å. An element's sites are numbered as they come in the structure. The real crystal's pattern can be another.", "It isn't an altermagnet, since a translation takes one spin's atoms to the other's, which makes the two spins' bands the same at every k-point. None of the orders that were searched is one."]}}